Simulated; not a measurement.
{"formula": "DyPaSe4", "space_group": "C2/m", "property": "effective masses", "method": {"name": "r²SCAN+rVV10 without spin–orbit coupling or phonons, as the bare bands' conductivity masses, averaged over each edge's carriers at 300 K", "program": "Our DFT code and BoltzTraP2 26.3.1"}, "notes": ["The layers lie in the bc plane.", "A carrier's mass is the harmonic mean over directions.", "The distance to the next band is the least at one k-point, among the states within 0.1 eV of the edge.", "Real 4f levels, which are left out, can lie within the gap, and then take the place of a band edge.", "Values are capped at 50 mₑ. A heavier mass is only rough, and the interpolation's noise can make it far too light.", "In reality an actinide's 5f bands are much changed by spin–orbit coupling and by correlation, which are left out, so the figures for any edge that is made of them are only a rough guide.", "Coordinates of k are in the reciprocal axes of the conventional cell.", "The remaining notes are on the crystal's structure and ground state.", "Few compounds of Pa have been made, so a missing competing phase is likelier than usual.", "Dy is calculated as trivalent, with its 4f electrons held in the core, so their moment and levels are left out. Its PAW file is pslibrary's, regenerated with an added f projector that was set by agreement with VASP.", "The gap in r²SCAN+rVV10 is typically 20 to 30% too narrow, by our tests.", "With spin–orbit coupling a gap in r²SCAN+rVV10 is usually too narrow, so it needn't be nearer the real one than the gap without.", "The ground state's values with spin–orbit coupling are our DFT code's without it, plus the changes that VASP finds in r²SCAN, since our DFT code can't add it with our PAW files that hold 4f electrons in the core."], "caution": "Some of these results are doubtful; see the notes after them.", "structure": {"cell": {"a": 14.233, "b": 4.152, "c": 7.051, "beta": 120.19}, "sites": [["Dy", "2a", 0, 0, 0], ["Pa", "2d", 0, 0.5, 0.5], ["Se", "4i", 0.1243, 0, 0.7826], ["Se", "4i", 0.378, 0, 0.6998]], "relaxed_in": "r²SCAN+rVV10", "starting_structure": "a calculated one from the Alexandria database"}, "values": {"electron_mass_mₑ": 6.1, "electron_masses_by_direction_mₑ": {"along b": 2.9, "at 2° from c": 7.6, "at 2° from the normal to the bc plane": "over 50"}, "electron_mass_within_layers_mₑ": 4.2, "electron_density_of_states_mass_mₑ": 10, "effective_density_of_conduction_states_at_300_K_per_cm3": 8.5e+20, "conduction_bottom_at": "zone-boundary point k = (0, 0, 0.5)", "distance_to_the_next_conduction_band_eV": 0.0, "hole_mass_mₑ": 0.65, "hole_masses_by_direction_mₑ": {"at 5° from the normal to the ab plane": 0.4, "along b": 0.63, "at 5° from a": 1.9}, "hole_mass_within_layers_mₑ": 0.58, "hole_density_of_states_mass_mₑ": 0.77, "effective_density_of_valence_states_at_300_K_per_cm3": 1.7e+19, "valence_top_at": "zone-boundary point k = (1, 0, −0.5)", "distance_to_the_next_valence_band_eV": 0.68}, "ground_state": {"method": "r²SCAN+rVV10", "program": "our DFT code", "energy_above_hull_meV_per_atom": 24, "magnetic_order_without_4f_moments": "none"}, "notes_on_the_results": {"notes": ["The conduction band comes within 0.02 eV of its bottom at the zone-boundary point k = (1, 0, −0.5) too.", "Electrons, whose edge lies at the zone-boundary point k = (0, 0, 0.5): 2.87 mₑ along b, 7.57 at 2° from c and 100 at 2° from the normal to the bc plane, with a harmonic mean of 6.12. Within the layers the mass runs from 2.87 mₑ along b to 7.57 along c, with a harmonic mean of 4.17. Their band comes within 0.02 eV of that edge at the zone-boundary point k = (1, 0, −0.5), where the gap counts as direct. Their density-of-states mass, with all bands and valleys, is 10.5 mₑ. At the edge's own wavevector, the next band lies 0.20 eV higher. Among the states within 0.1 eV of the edge, that vertical distance falls to zero.", "HSE06 puts the conduction bottom at zone-boundary point k = (0.5, 0.5, 0), so the electrons' masses may differ from these.", "The remaining notes are on the crystal's structure and ground state.", "The ground state's band edges weren't searched for again with spin–orbit coupling, so its gap with that may be too wide."], "on_the_method": {"known_error": "We have no test on bands as narrow as its electrons', whose masses depend strongly on the functional, and whose real carriers often hop as small polarons."}}, "run_times": {"this_property": ["Our DFT code, r²SCAN+rVV10 single point with band energies, 2 runs (6 atoms, 48 k-points): 10 s (bands at 1 k-point) and 22 s (bands at 85 k-points) on 4 vCPUs (Intel Xeon).", "Our DFT code, r²SCAN+rVV10 single point with band energies, 4 runs (6 atoms, 48 k-points): from 6 s (bands at 320 k-points) to 22 s (bands at 278 k-points) on 16 vCPUs, summing to 52 s.", "BoltzTraP2, band interpolation and Boltzmann transport (6 atoms, 7 bands, 592 irreducible k-points): 7 s on 4 vCPUs (AMD EPYC).", "Together these used 16 vCPU-minutes."]}}